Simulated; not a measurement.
{"formula": "MgZrNi2Bi2", "space_group": "I-42d", "property": "band gap", "method": {"name": "HSE06, without phonons or spin–orbit coupling, but for the values that name the coupling", "program": "dft", "known_error": "In our tests on eight compounds of Cr, Fe, Co or Ni without moments, HSE06's gap was always wider than the measured one, by 0.5 to 2.3 eV, about as much as it lay above plain r²SCAN's."}, "notes": ["HSE06's band edges were sought on its k-mesh, at points where the ground state's bands lie at or near their edges, and where its own levels pointed to a narrower gap. So a place that symmetry doesn't fix is usually taken from those bands, and is only rough.", "The change that spin–orbit coupling makes to the gap is from HSE06 made self-consistent with it.", "Coordinates of k are in the reciprocal axes of the conventional cell."], "values": {"band_gap_eV": 0.31, "gap_type": "indirect, but nearly direct", "valence_top_at": "Γ", "conduction_bottom_at": "near k = (0, 0, 0.67)", "least_direct_gap_eV": 0.34, "least_direct_gap_at": "Γ", "band_gap_with_spin_orbit_eV": 0.31, "least_direct_gap_with_spin_orbit_eV": 0.32}, "structure": {"cell": {"a": 6.218, "c": 12.434}, "sites": [["Mg", "4a", 0, 0, 0], ["Zr", "4b", 0, 0, 0.5], ["Ni", "8d", 0.2651, 0.25, 0.125], ["Bi", "8c", 0, 0, 0.2447]], "relaxed_in": "r²SCAN", "starting_structure": "a calculated one from the Open Quantum Materials Database"}, "ground_state": {"method": "r²SCAN", "program": "dft", "energy_above_hull_meV_per_atom": 0, "band_gap_eV": 0.28, "band_gap_with_spin_orbit_eV": 0.28, "magnetic_order": "none"}, "notes_on_the_results": {"notes": ["The coupling changes the ground state's gap, and its direct gaps on average, by so little that the bands are taken not to be inverted by it."]}, "run_times": {"this_property": ["HSE06 single point with band energies, 3 runs (12 atoms, 75 k-points): from 53 s (bands at 2 k-points) to 90 s (bands at 3 k-points) on 16 vCPUs (AMD EPYC), summing to 3.6 min.", "HSE06+SOC single point with band energies, 3 runs (12 atoms, 75 k-points): from 5.1 min (bands at 2 k-points) to 7.2 min (bands at 10 k-points) on 32 vCPUs (AMD EPYC), summing to 19 min.", "Together these used 11 vCPU-hours."]}}